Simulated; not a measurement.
{"formula": "Ti3Ta2Al2", "space_group": "R-3m", "property": "magnetic ground state among collinear orders", "method": {"name": "r²SCAN", "program": "dft", "known_error": "On metals with no moment on V to Ni or in an f shell in our tests, it told rightly whether a magnet has a net moment or is an antiferromagnet in 4 of 7, gave moments to 7 of 18 that have no magnetic order, and made weak magnets' moments several times too large. Its competing phases and elements may have used any of our builds. Put on one zero, their energies agreed within 0.13 meV per atom in nine of ten, but about one magnetic run in fifty ended in another state."}, "notes": ["The moments are spins alone, and a site's is that within a sphere whose radius is about 0.4 of its atom's shortest bond.", "A label such as Ti1 counts that element's sites, in the structure's order.", "The values with spin–orbit coupling rest on a further run, with no atom moved and the spins started along c. All the others leave it out."], "caution": "Some of these results are doubtful; see the notes after them.", "structure": {"cell": {"a": 4.534, "c": 20.043}, "sites": [["Ti", "3a", 0, 0, 0], ["Ti", "6c", 0, 0, 0.4248], ["Ta", "6c", 0, 0, 0.1389], ["Al", "6c", 0, 0, 0.2778]], "relaxed_in": "r²SCAN", "starting_structure": "a calculated one from the Alexandria database"}, "values": {"magnetic_order": "antiferromagnetic", "kind_of_order_is_decided_in_this_method": true, "net_moment_μB_per_formula_unit": 0.0, "site_moments_μB": {"Ti1": [0.11, -0.11], "Ti2": [0.3, -0.3], "Ta": [0.26, -0.26]}, "with_spin_orbit": {"sizes_of_spin_moments_μB": {"Ti": {"from": 0.1, "to": 0.28}, "Ta": 0.25}}, "without_it_on_the_same_k_points": {"sizes_of_spin_moments_μB": {"Ti": {"from": 0.1, "to": 0.28}, "Ta": 0.25}}, "list_of_orders": [{"order": "the ground state's order (spins opposed in all of the Ta–Ta pairs at 2.84 Å)", "energy_meV_per_magnetic_atom": -4.7}, {"order": "parallel spins (no moment on Ta)", "energy_meV_per_magnetic_atom": 0}, {"order": "no moments", "energy_meV_per_magnetic_atom": 1.7}]}, "ground_state": {"method": "r²SCAN", "program": "dft", "energy_above_hull_meV_per_atom": 78}, "notes_on_the_results": {"notes": ["By their coarse meshes of k-points, the list's energies can be several meV off.", "Spins are parallel out to 2.78 Å, and opposed in all of the Ta–Ta pairs at 2.85 Å and in all of the Ti2–Ti2 pairs at 3.01 Å. DFT often gives a metal weak moments that the real one lacks, so this one's may not be real.", "This is the lowest state found from nine collinear starts. The list's distances and energies, per magnetic atom, are from rougher runs with fewer k-points, on the structure relaxed from parallel spins. With the two compared states relaxed and with the full k-points, this state lies 5.0 meV per magnetic atom below parallel spins. The atoms that count as magnetic here are 2/3 of the Ti and all of the Ta."]}}